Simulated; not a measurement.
{"formula": "TlPuCl6", "space_group": "R-3", "property": "relaxed structure and formation energy", "method": {"name": "r²SCAN+rVV10", "program": "dft", "known_error": "On compounds of Pa to Cm in our tests, with or without rVV10, it missed over 50 measured formation enthalpies by 0.07 to 0.08 eV per atom and 147 volumes by 2.2% on average."}, "notes": ["A learned potential took the relaxation's first steps, and DFT finished it. No distortion of lower symmetry was looked for, except any that an order of spins or orbitals brings, so the crystal may be unstable against one.", "The values with spin–orbit coupling rest on a further run, with no atom moved and the spins started along c. All the others leave it out. With Pa to Cm we haven't tested the coupling's effect on the formation energy against measurement, and it can differ much between functionals and between programs.", "The hull is built from a list of measured and predicted phases of these elements, in the same method. Most of those were relaxed by a learned potential and then loosely by DFT, which in a few left the potential's cell as it was.", "In our tests the cohesive energies of Th to Cm missed by up to 1 eV per atom.", "Without spin–orbit coupling, which lowers free atoms of Tl, Pb, Bi and Po, the cohesive energy is too high.", "The density takes Pu's mass number as 244.", "Our list of phases has no other structure of this formula, so none was compared.", "A partly filled 5f shell has several states in r²SCAN, and a calculation can end in one that is up to 0.1 eV per atom above the lowest, with another gap and another ranking of the magnetic orders.", "The moments on plutonium are the spins alone, without the orbital moment, which opposes the spin and is usually as large or larger. The real moments on plutonium, and their order, may be quite different, or they may vanish.", "Plutonium has no stable isotope, so this crystal is radioactive.", "r²SCAN+rVV10 can choose the wrong magnetic order, or give one to a crystal that really has none."], "structure": {"cell": {"a": 6.717, "c": 18.734}, "sites": [["Tl", "3a", 0, 0, 0], ["Pu", "3b", 0, 0, 0.5], ["Cl", "18f", 0.0003, 0.3963, 0.0897]], "relaxed_in": "r²SCAN+rVV10", "before_relaxation": {"source": "a calculated one from the Alexandria database", "space_group": "R-3", "cell": {"a": 7.029, "c": 19.464}, "sites": [["Tl", "3a", 0, 0, 0], ["Pu", "3b", 0, 0, 0.5], ["Cl", "18f", 0.021, 0.396, 0.0917]]}}, "values": {"formation_energy_eV_per_atom": -1.64, "energy_above_hull_meV_per_atom": 102, "cohesive_energy_eV_per_atom": 3.38, "band_gap_eV": 0.85, "gap_is_direct": true, "least_direct_gap_eV": 0.85, "density_g_per_cm3": 4.5, "volume_Å3_per_atom": 30.5, "magnetic_order": "ferromagnetic", "kind_of_order_is_decided_in_this_method": true, "net_moment_μB_per_formula_unit": 3.0, "formation_energy_with_spin_orbit_eV_per_atom": -1.651, "band_gap_with_spin_orbit_eV": 0.91, "dimensions_of_bonding": 3, "is_polar": false, "nearest_neighbours_Å": {"Pu–Cl": 2.51, "Tl–Cl": 3.15}, "neighbours": {"Tl": "6 Cl at 3.15 Å [TlCl₆ octahedron, angles 86 to 94°]", "Pu": "6 Cl at 2.51 Å [PuCl₆ octahedron]", "Cl": "1 Pu at 2.51 Å and 1 Tl at 3.15 Å"}, "lowest_mixture_of_other_formulas": [{"formula": "PuCl4", "space_group": "C2/c", "share_of_atoms": 0.469, "formation_energy_eV_per_atom": -2.151, "structure_is_by_analogy": true}, {"formula": "Tl2PuCl6", "space_group": "P2_1/c", "share_of_atoms": 0.281, "formation_energy_eV_per_atom": -1.772, "structure_is_by_analogy": true}, {"formula": "TlCl3", "space_group": "C2/m", "share_of_atoms": 0.25, "formation_energy_eV_per_atom": -0.939, "structure_is_from": "the Materials Project"}], "energy_above_that_mixture_meV_per_atom": 102}, "notes_on_the_results": {"notes": ["Through its 6 Cl, Tl shares corners with 6 Pu. Through its 6 Cl, Pu shares corners with 6 Tl.", "The formation energy is relative to hcp Tl, distorted δ-Pu (not its usual form, antiferromagnetic in r²SCAN+rVV10, unlike the real metal) and Cl₂ molecules.", "The band gap is direct, at Γ. Both edges of the gap belong to the majority spin. The conduction bands are as low at the zone-boundary point k = (0, 0.5, 1), to within 0.01 eV. r²SCAN puts the filled 5f levels of plutonium too high and the empty ones too low, so the real gap may be much wider than r²SCAN's, as it was by 1.5 to 2 eV in our tests of three dioxides. Here k is in the reciprocal axes of the conventional cell.", "Spin–orbit coupling changes the gap by at most a third, and on average narrows the direct gaps by under a third of the least one, so the bands are taken not to be inverted by it."]}, "run_times": {"relaxation_and_ground_state": ["The learned potential PET-OMat, first guess at the structure, which DFT may not use (8 atoms): 12 s on 4 vCPUs (AMD EPYC).", "r²SCAN+rVV10 single point, 2 runs (8 atoms, spin-polarised): 42 s (4×4×4 k-mesh, light settings) and 73 s (50 k-points) on 4 vCPUs (AMD EPYC).", "r²SCAN+rVV10 single point, 4 runs (spin-polarised): from 24 s (8 atoms, 200 k-points) to 73 s (16 atoms, 32 k-points, light settings) on 16 vCPUs, summing to 3.1 min.", "r²SCAN+rVV10 relaxation, 4 runs (spin-polarised): from 35 s (8 atoms, 98 k-points, 2 steps) to 3.5 min (16 atoms, 98 k-points, 6 steps) on 16 vCPUs (AMD EPYC), summing to 7.3 min.", "r²SCAN+rVV10 single point with band energies, 2 runs (8 atoms, 196 k-points, spin-polarised): 26 s (bands at 13 k-points) and 33 s (bands at 90 k-points) on 16 vCPUs.", "r²SCAN+rVV10 single point with band energies (8 atoms, 4×4×4 k-mesh, bands at 11 k-points, spin-polarised): 56 s on 4 vCPUs (AMD EPYC).", "r²SCAN+rVV10+SOC single point with band energies, 2 runs (8 atoms, 4×4×4 k-mesh): 64 s (bands at 11 k-points) and 2.3 min (with a search for the band edges over many further k-points) on 16 vCPUs (AMD EPYC).", "Together these used 4.1 vCPU-hours."]}}